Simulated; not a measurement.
{"formula": "SnS", "space_group": "R3m", "property": "Bader charges", "method": {"name": "r²SCAN+rVV10, with Bader's analysis of the density", "program": "our DFT code", "known_error": "In our tests on over 100 crystals, our DFT code's and VASP's mean charges of an element differed by 0.01 e in the median, and by about 0.3 e at most, in perchlorates, where our DFT code's match a calculation with all the electrons."}, "notes": ["A Bader charge is not an oxidation state: in a salt it's usually smaller, and in an alloy it also counts how the atoms share the space.", "Our own script averages the atoms' charges, and gives any maximum of the density on a bond between two like atoms of a non-metal or metalloid to those atoms.", "The values leave out spin–orbit coupling.", "The remaining notes are on the crystal's structure and ground state.", "The ground state's two gaps alone don't show whether spin–orbit coupling has inverted the bands.", "With spin–orbit coupling a gap in r²SCAN+rVV10 is usually too narrow, unless the bands are inverted, so it needn't be nearer the real one than the gap without."], "caution": "The crystal's structure or ground state is in some doubt; see the notes after the results.", "structure": {"cell": {"a": 4.07, "c": 10.263}, "sites": [["Sn", "3a", 0, 0, 0], ["S", "3a", 0, 0, 0.4768]], "relaxed_in": "r²SCAN+rVV10", "starting_structure": "a calculated one from the Open Quantum Materials Database"}, "values": {"mean_charges_e": {"Sn": 1.04, "S": -1.04}, "mean_basin_volumes_Å3": {"Sn": 22.5, "S": 26.6}}, "ground_state": {"method": "r²SCAN+rVV10", "program": "our DFT code", "energy_above_hull_meV_per_atom": 88, "magnetic_order": "none"}, "notes_on_the_results": {"notes": ["The remaining notes are on the crystal's structure and ground state.", "The crystal lies 88 meV per atom above another structure of this formula, a measured one (COD 8104281) in space group Pnma.", "In r²SCAN+rVV10, a gap as narrow as this crystal's is often half the real one, or less."]}, "run_times": {"this_property": ["Our DFT code, r²SCAN+rVV10 single point with Bader charges (2 atoms, 9×9×9 k-mesh): 4 s on 4 vCPUs (AMD EPYC)."]}}